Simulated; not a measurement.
{"formula": "NaBH4", "space_group": "P4_2/nmc", "property": "relaxed structure and ground state", "method": {"name": "rVV10", "program": "VASP 6.6.1", "in_general": "The crystal is relaxed with density functional theory in VASP, a plane-wave PAW code, using rVV10, a nonlocal van der Waals functional, with spin. DFT starts from a learned potential's guess (PET-MAD or PET-OMat) where that lies near the starting structure, and from the starting structure too where the guess goes far. A few collinear magnetic orders are tried wherever a moment survives, and the relaxation keeps the starting symmetry unless such an order lowers it. All this is at 0 K, for perfectly ordered crystals, without zero-point energy, spin–orbit coupling or a Hubbard U. VASP gives the energies, forces and stresses, and our own optimiser moves the atoms and the cell, with the stress corrected for the finite cutoff.", "caveats": ["At room temperature it is cubic, with its BH₄ ions oriented at random. This is the ordered tetragonal form that it takes when cold."]}, "values": {"volume_Å3_per_atom": 8.86, "density_g_per_cm3": 1.18, "formation_energy_eV_per_atom": -0.379, "band_gap_eV": 6.2, "least_direct_gap_eV": 6.25, "magnetic_order": "none"}, "structure": {"origin_choice": 2, "cell": {"a": 4.279, "c": 5.803}, "sites": [["Na", "2a", 0.75, 0.25, 0.75], ["B", "2b", 0.75, 0.25, 0.25], ["H", "8g", 0.25, 0.5157, 0.6291]], "relaxed_in": "rVV10", "starting_structure": "a calculated one from the Materials Project", "before_relaxation": {"space_group": "P4_2/nmc", "origin_choice": 2, "cell": {"a": 4.276, "c": 5.799}, "sites": [["Na", "2a", 0.75, 0.25, 0.75], ["B", "2b", 0.75, 0.25, 0.25], ["H", "8g", 0.25, 0.5168, 0.6293]]}}, "notes_on_the_results": {"notes": ["Relaxed NaBH₄: space group P4_2/nmc, 12 atoms in the primitive cell, 8.86 Å³ per atom, 1.18 g/cm³", "Neighbours: Na has 12 H (4 at 2.42 and 8 at 2.52 Å). B has 4 H at 1.22 Å. H has 1 B at 1.22 Å and 3 Na (1 at 2.42 and 2 at 2.52 Å).", "Formation energy: −0.379 eV per atom, from bcc Na (space group Im-3m), α-rhombohedral B (space group R-3m) and H₂ molecules.", "Magnetism: no moments survive from a start with parallel spins.", "Band gap (rVV10): 6.20 eV, indirect, from Γ to a point near k = (0, 0, 0.23). At their nearest, the two edges' k-points lie 0.24 Å⁻¹ apart. The least direct gap is 6.25 eV, at a point near k = (0, 0, 0.2). Here k is in the reciprocal axes of the conventional cell."]}, "run_times": {"this_calculation": ["VASP, rVV10 single point (12 atoms, 36 k-points, spin-polarised, light settings): 17 s on 16 vCPUs (Intel Xeon).", "The learned potential PET-OMat, finite-difference Hessian to precondition DFT's relaxation, 2 runs (12 atoms): 10 to 11 s each on 4 vCPUs (AMD EPYC).", "VASP, rVV10 relaxation, 2 runs (12 atoms): 28 s (36 k-points, 4 steps) and 54 s (245 k-points, 3 steps) on 16 vCPUs.", "VASP, rVV10 single point with band energies (12 atoms, 96 k-points, bands at 95 k-points): 43 s on 16 vCPUs (Intel Xeon).", "Together these used 39 vCPU-minutes."]}}